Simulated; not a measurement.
{"formula": "RhSb3", "space_group": "Im-3", "property": "relaxed structure and ground state", "method": {"name": "r²SCAN", "program": "VASP 6.6.1", "in_general": "The crystal is relaxed with density functional theory in VASP, a plane-wave PAW code, using r²SCAN, a meta-GGA functional, with spin. DFT starts from a learned potential's guess (PET-MAD or PET-OMat) where that lies near the starting structure, and from the starting structure too where the guess goes far. A few collinear magnetic orders are tried wherever a moment survives, and the relaxation keeps the starting symmetry unless such an order lowers it. All this is at 0 K, for perfectly ordered crystals, without zero-point energy, spin–orbit coupling, a Hubbard U or long-range dispersion forces. VASP gives the energies, forces and stresses, and our own optimiser moves the atoms and the cell, with the stress corrected for the finite cutoff."}, "values": {"volume_Å3_per_atom": 25.26, "density_g_per_cm3": 7.69, "formation_energy_eV_per_atom": -0.439, "cohesive_energy_eV_per_atom": 3.69, "band_gap_eV": 0.0, "magnetic_order": "none"}, "structure": {"cell": {"a": 9.316}, "sites": [["Rh", "8c", 0.25, 0.25, 0.25], ["Sb", "24g", 0, 0.1543, 0.3397]], "relaxed_in": "r²SCAN", "starting_structure": "a measured one from the Crystallography Open Database", "before_relaxation": {"space_group": "Im-3", "cell": {"a": 9.232}, "sites": [["Rh", "8c", 0.25, 0.25, 0.25], ["Sb", "24g", 0, 0.1517, 0.342]]}}, "measured": ["Measured at an unlisted temperature: a = 9.232 Å (Acta Chemica Scandinavica A 28, 99, 1974; COD 9015265). The relaxed volume is 2.8% larger. In the measured cell, the relaxed fractional coordinates put every atom within 0.04 Å of its measured place."], "notes_on_the_results": {"notes": ["Relaxed RhSb₃: space group Im-3, 16 atoms in the primitive cell, 25.26 Å³ per atom, 7.69 g/cm³", "Neighbours: Rh has 6 Sb at 2.63 Å [octahedron, angles 85 to 95°]. Sb has 2 Rh at 2.63 Å and 2 Sb at 2.88 and 2.99 Å.", "Formation energy: −0.439 eV per atom, from fcc Rh (space group Fm-3m) and rhombohedral Sb (space group R-3m).", "Magnetism: no moments survive from a start with parallel spins.", "Band gap (r²SCAN): none, or under 0.05 eV, as the valence and conduction bands touch or nearly do. They are at most 0.01 eV apart, and the search goes no further. The density of states at the Fermi level, averaged over about 0.1 eV, is under 0.02 per eV per atom."]}, "run_times": {"this_calculation": ["VASP, r²SCAN single point (16 atoms, 3×3×3 k-mesh, spin-polarised, light settings): 7.2 min on 4 vCPUs (AMD EPYC).", "VASP, r²SCAN single point (16 atoms, 5×5×5 k-mesh): 5.3 min on 16 vCPUs (Intel Xeon).", "The learned potential PET-OMat, finite-difference Hessian to precondition DFT's relaxation (16 atoms): 13 s on 4 vCPUs (AMD EPYC).", "VASP, r²SCAN relaxation (16 atoms, 4×4×4 k-mesh, 6 steps): 19 min on 16 vCPUs (AMD EPYC).", "VASP, r²SCAN single point with band energies (16 atoms, 5×5×5 k-mesh, bands at 85 k-points): 33 min on 16 vCPUs (AMD EPYC).", "Together these used 16 vCPU-hours."]}}